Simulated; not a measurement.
{"formula": "Mg4ZrAu5", "space_group": "P4/mmm", "property": "orbital make-up of the electronic states", "method": {"name": "r²SCAN, with Löwdin's projections of the states", "program": "our DFT code", "known_error": "In our tests on 61 crystals, our DFT code and VASP agreed within 0.05 eV on a centre and 1 point on a share nine times in ten, but another choice of orbitals often changes a share by 10 to 60% of itself, and typically moves a centre by 0.1 eV, or by 0.3 for an early metal's d and 0.7 for a metal's p."}, "notes": ["Our DFT code projects the states on free atoms' orbitals, made orthogonal by Löwdin's method, and our own script averages over energy, so counts and shares are approximate.", "A shell's centre is the mean energy of the middle 80% of its filled states, over all its element's atoms, and its marks are the means around their 10% and 90% points. Its count includes its share of the bonds, so a formally empty shell has one too.", "Energies are from the Fermi level, and states are counted down to −12 eV, or −17 for Zr 4d. A shell may have gaps between its marks, so its centre is a mean and needn't be a level. Weight in a distant band can pull a mark far out, and the centre too.", "Densities of states are of both spins, and are converged to about 5%, except beside narrow peaks and in dips. Those at the Fermi level are averaged over about 0.1 eV, so beside a steep edge they take in its tail.", "These states are calculated without spin–orbit coupling, which would split Au 5d.", "The remaining notes are on the crystal's structure and ground state.", "r²SCAN can give a metal moments that are too large, or that the real one lacks, and can choose the wrong order."], "caution": "Some of these results are doubtful; see the notes after them.", "structure": {"cell": {"a": 3.241, "c": 17.105}, "sites": [["Mg", "2g", 0, 0, 0.2085], ["Mg", "2g", 0, 0, 0.403], ["Zr", "1a", 0, 0, 0], ["Au", "1d", 0.5, 0.5, 0.5], ["Au", "2h", 0.5, 0.5, 0.1098], ["Au", "2h", 0.5, 0.5, 0.3057]], "relaxed_in": "r²SCAN", "starting_structure": "a calculated one from the Alexandria database"}, "values": {"filled_shells": {"Zr 4d": {"electrons_per_atom": 3.2, "centre_eV": -2.34, "lower_mark_eV": -5.9, "upper_mark_eV": -0.3}, "Au 5d": {"electrons_per_atom": 9.8, "centre_eV": -5.09, "lower_mark_eV": -6.1, "upper_mark_eV": -3.9}}, "states_at_the_fermi_level_per_eV_per_atom": 0.33, "mean_states_per_eV_per_atom_in_ranges_from_the_fermi_level": {"−1.5 to 0 eV": 0.37, "−0.3 to 0 eV": 0.34, "0 to 0.3 eV": 0.34, "0 to 1.5 eV": 0.36}, "shares_at_the_fermi_level_percent": {"Zr 4d": 29, "Au 5d": 9, "the rest": 62}, "states_at_the_fermi_level_per_eV_per_atom_of_its_element": {"Zr 4d": 0.96, "Au 5d": 0.059}}, "ground_state": {"method": "r²SCAN", "program": "our DFT code", "energy_above_hull_meV_per_atom": 18, "magnetic_order": "ferromagnetic", "kind_of_order_is_decided_in_this_method": false}, "notes_on_the_results": {"notes": ["Within 1.5 eV of the Fermi level the density of states, per eV and atom and averaged over about 0.1 eV, is highest (0.46) at −0.60 eV. Within 1.5 eV of the Fermi level it is lowest (0.30) at the lower end of that range.", "The rest of the states lies in shells that aren't named, such as most elements' outer s, or in no orbital, as between the atoms. At the Fermi level it is so large that the named shells are a poor description. Most metals' empty p shells aren't projected on, so their neighbours' counts and shares take in part of that weight.", "The remaining notes are on the crystal's structure and ground state.", "The magnetic order is undecided, since the lowest states are too close to rank with confidence."]}, "run_times": {"this_property": ["Our DFT code, r²SCAN single point with density of states (10 atoms, 363 k-points, 1,600-point k-mesh for the density of states, spin-polarised): 36 s on 16 vCPUs (AMD EPYC)."]}}